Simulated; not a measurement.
{"series": "Loss of iPr from M(iPr)4 as a radical, in the gas", "what_changes": "the central atom, M", "about": "These values are gathered from the members' own records, and the series may have further members that aren't given here. A pair of members is compared in the methods that have both. The methods disagree on it if two put it in opposite orders, each by more than any stated margin, and it's otherwise too close to tell if one is within that margin. Signs are counted likewise. A percentage is null where the mean size is within the margin. Agreement between methods doesn't show that they're right.", "quantities": [{"quantity": "the reaction's enthalpy at 298 K, in kJ/mol", "methods_and_checks": [{"for": ["Ti(iPr)4", "Zr(iPr)4", "Hf(iPr)4", "V(iPr)4"], "about": "Single points, in Gaussian bases, on PBE0-D3(BJ) structures, with shared vibrational and spin–orbit terms. CCSD(T) is in a triple-zeta basis, with MP2's correction to quadruple zeta. A member may never have been made. The check that follows covers only the members that are marked as within it. On 30 measured transition metals' bond enthalpies (nearly all to F, Cl or methyl, and none of them to Zr or Hf), ωB97M-V is off by a mean of 18 kJ/mol (4.8%), and passes the marks that were set beforehand."}, {"for": ["Si(iPr)4", "Ge(iPr)4", "Sn(iPr)4"], "about": "Single points, in Gaussian bases, on PBE0-D3(BJ) structures, with shared vibrational and spin–orbit terms. CCSD(T) is in a triple-zeta basis, with MP2's correction to quadruple zeta. A member may never have been made. The check that follows covers only the members that are marked as within it. On 36 measured main-group bond enthalpies (nearly all to H, halogens or alkyls, and none of them to Ga or In), ωB97M-V is off by a mean of 10 kJ/mol (3.1%), and passes the marks that were set beforehand."}], "members": [{"member": "Ti(iPr)4", "note": "It's within the check.", "ωB97M-V": 231.3, "PBE0-D3(BJ)": 228.1, "r²SCAN-D4": 228.9, "ωB97M(2)": 243.1, "CCSD(T)": 253.2}, {"member": "Zr(iPr)4", "ωB97M-V": 271.3, "PBE0-D3(BJ)": 256.8, "r²SCAN-D4": 242.6, "ωB97M(2)": 273.6, "CCSD(T)": 276.6}, {"member": "Hf(iPr)4", "ωB97M-V": 313.0, "PBE0-D3(BJ)": 291.7, "r²SCAN-D4": 275.7, "ωB97M(2)": 312.7, "CCSD(T)": 311.5}, {"member": "V(iPr)4", "note": "It's within the check.", "ωB97M-V": 184.3, "PBE0-D3(BJ)": 180.8, "r²SCAN-D4": 182.9, "ωB97M(2)": 206.2}, {"member": "Si(iPr)4", "note": "It's within the check.", "ωB97M-V": 352.3, "PBE0-D3(BJ)": 322.1, "r²SCAN-D4": 303.0, "ωB97M(2)": 349.5, "CCSD(T)": 344.6}, {"member": "Ge(iPr)4", "note": "It's within the check.", "ωB97M-V": 299.5, "PBE0-D3(BJ)": 283.1, "r²SCAN-D4": 263.4, "ωB97M(2)": 306.4, "CCSD(T)": 306.0}, {"member": "Sn(iPr)4", "note": "It's within the check.", "ωB97M-V": 256.6, "PBE0-D3(BJ)": 241.5, "r²SCAN-D4": 219.0, "ωB97M(2)": 262.6, "CCSD(T)": 262.0}], "agreement": {"margin": 4.0, "all methods": {"on_each_member's_sign": {"agree": 7, "disagree": 0}, "on_each_pair's_order": {"agree": 20, "disagree": 1}}, "PBE0-D3(BJ) against ωB97M-V": {"on_each_member's_sign": {"agree": 7, "disagree": 0}, "on_each_pair's_order": {"agree": 21, "disagree": 0}, "mean_difference": -14.9, "mean_absolute_difference_as_percent_of_the_mean_size": 5.5, "mean_absolute_difference_in_changes_between_members_as_percent_of_their_mean_size": 16.7}, "r²SCAN-D4 against ωB97M-V": {"on_each_member's_sign": {"agree": 7, "disagree": 0}, "on_each_pair's_order": {"agree": 20, "disagree": 1}, "mean_difference": -27.5, "mean_absolute_difference_as_percent_of_the_mean_size": 10.1, "mean_absolute_difference_in_changes_between_members_as_percent_of_their_mean_size": 31.4}, "ωB97M(2) against ωB97M-V": {"on_each_member's_sign": {"agree": 7, "disagree": 0}, "on_each_pair's_order": {"agree": 21, "disagree": 0}, "mean_difference": 6.54, "mean_absolute_difference_as_percent_of_the_mean_size": 2.7, "mean_absolute_difference_in_changes_between_members_as_percent_of_their_mean_size": 14.5}, "CCSD(T) against ωB97M-V": {"on_each_member's_sign": {"agree": 6, "disagree": 0}, "on_each_pair's_order": {"agree": 15, "disagree": 0}, "mean_difference": 4.98, "mean_absolute_difference_as_percent_of_the_mean_size": 2.8, "mean_absolute_difference_in_changes_between_members_as_percent_of_their_mean_size": 21.4}}}, {"quantity": "the length of the bond that breaks, in Å", "methods_and_checks": ["Relaxed in PBE0-D3(BJ), in the DFT code. On 33 measured gas-phase bond lengths, PBE0-D3(BJ) is off by a mean of 0.009 Å (0.5%), and passes the marks that were set beforehand."], "members": [{"member": "Ti(iPr)4", "PBE0-D3(BJ)": 2.083}, {"member": "Zr(iPr)4", "PBE0-D3(BJ)": 2.233}, {"member": "Hf(iPr)4", "PBE0-D3(BJ)": 2.214}, {"member": "V(iPr)4", "PBE0-D3(BJ)": 2.02}, {"member": "Si(iPr)4", "PBE0-D3(BJ)": 1.904}, {"member": "Ge(iPr)4", "PBE0-D3(BJ)": 1.983}, {"member": "Sn(iPr)4", "PBE0-D3(BJ)": 2.182}]}]}